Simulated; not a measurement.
{"material": "amorphous As₁₉Ge₆Te₆₈Se₇", "family": "selector and phase-change alloys", "design": {"base": "Te", "second": "Ge", "second_percent": 6, "third": "Se", "third_percent": 7, "fourth": "As", "fourth_percent": 19}, "nominal_atomic_percent": {"As": 19.0, "Ge": 6.0, "Se": 7.0, "Te": 68.0}, "method": "One cell of this glass, which learned potentials quenched from the melt and DFT then relaxed. One cell's values scatter about the glass's. The melts were cooled under a load, which was chosen to bring six trial glasses near their measured densities. So fast a quench leaves more disorder than a real glass has, and the composition may really crystallise or unmix. VASP then calculated the cells in r²SCAN+rVV10 at one k-point, without spin. A cell counts as relaxed if no force is over 0.15 eV/Å. A learned potential proposes how the ions follow a strain or a field, and directions in which it slides are pinned. That can leave one cell's modulus a fifth too high. The moduli are Voigt's averages, an upper bound. Neighbours are counted within 0.4 Å of the sum of their covalent radii but not across four-membered rings, and their means are over the atoms. The mean bond length averages each kind of bond's median. The formation energy is from the elements' crystals and molecules, whose runs had their own cutoff and k-meshes, with no correction. The electrons' responses are plain r²SCAN's. The spectrum is of independent electrons on a finer mesh, with the empty bands raised by HSE06's shift. Tauc's line is fitted where α is 100,000 to 400,000 per cm. The index is at 1550 nm, from that spectrum alone. The index leaves out the defects' absorption, below the Tauc gap or under 0.25 eV in r²SCAN. A nearly gapless cell's index can be a fifth from the others'.", "check_against_measurements": {"summary": "Against measurements on chalcogenide films and glasses, this method's mean error, and its root-mean-square error in a change, were: density 3% low and 4% (32 cases, and 1 with no value); Young's modulus 14% low and 20% (32 cases); index 7% high and 11% (18 cases); dielectric constant κ 4% high and 24% (8 cases, and 2 with no value); Tauc gap 22% low and 29% (27 cases). Over amorphous materials of all sorts, they were 1% high and 2% for 50 bond lengths, and 1% high and 13% for 53 coordination numbers. Between like materials the Tauc gap did no better than predicting no change. There were too few cases to judge dielectric constant κ. No formation energy or thermal conductivity was compared.", "properties": {"density": {"bar": "met", "least_change_taken_as_resolved": "10%"}, "Young's modulus": {"bar": "missed, with an error in a change of 20%, against a bar of 13% and 44% for predicting no change", "least_change_taken_as_resolved": "22%"}, "refractive index": {"bar": "missed, with an error in a change of 11%, against a bar of 3.5% and 22% for predicting no change", "least_change_taken_as_resolved": "13%"}, "mean bond length": {"bar": "missed, with an error in a change of 2.7% among films, against a bar of 2% and 22% for predicting no change", "least_change_taken_as_resolved": "4%"}, "mean coordination number": {"bar": "missed, with an error in a change of 13% (15% among films), against a bar of 10% and 69% for predicting no change", "least_change_taken_as_resolved": "17%"}}, "failed": {"Tauc gap, between like materials": "an error in a change of 29%, against a bar of 9% and 24% for predicting no change"}}, "atoms_in_the_cell": {"As": 20, "Ge": 6, "Se": 7, "Te": 70}, "density_g_per_cm3": 5.409, "youngs_modulus_gpa": 21.059, "mean_coordination": 2.408, "mean_bond_length_angstrom": 2.684, "formation_energy_ev_per_atom": 0.096, "refractive_index": 4.523, "tauc_gap_ev": 0.67, "bulk_modulus_gpa": 15.859, "shear_modulus_gpa": 8.235, "hse06_gap_between_levels_at_gamma_ev": 0.391, "failures": ["It gave no response to a field. Its gap in r²SCAN is under 0.25 eV, which is too narrow for a finite field."], "structure_from_the_learned_potential": {"cubic_cell_side_angstrom": 15.1, "positions_angstrom": {"As": [[11.325, 1.94, 2.028], [0.35, 4.94, 4.335], [8.908, 1.848, 2.711], [6.692, 4.231, 4.28], [5.794, 2.841, 2.383], [11.104, 13.72, 9.085], [1.569, 1.462, 9.491], [11.845, 8.86, 7.533], [9.692, 6.36, 13.189], [6.461, 2.849, 13.932], [3.325, 10.704, 7.741], [11.199, 14.155, 13.194], [1.742, 9.446, 9.181], [0.633, 1.395, 11.738], [14.998, 11.035, 8.638], [8.03, 14.273, 7.418], [6.395, 12.505, 8.226], [11.957, 0.921, 8.393], [3.602, 10.815, 14.716], [1.34, 12.862, 1.084]], "Ge": [[5.101, 1.136, 5.369], [6.921, 14.455, 5.192], [14.072, 9.818, 0.509], [12.471, 4.578, 0.339], [4.76, 12.364, 1.146], [4.96, 0.428, 8.994]], "Se": [[6.828, 4.608, 12.292], [6.772, 1.321, 12.151], [3.117, 12.894, 2.744], [5.368, 13.512, 10.176], [11.374, 2.578, 14.787], [7.155, 1.158, 8.364], [4.012, 1.432, 3.254]], "Te": [[0.181, 10.133, 2.795], [13.505, 3.23, 5.055], [11.932, 14.494, 1.718], [11.288, 7.101, 5.66], [5.438, 14.79, 0.424], [3.196, 14.216, 13.308], [8.223, 10.942, 9.286], [4.291, 8.866, 1.265], [0.614, 8.577, 13.997], [9.592, 14.521, 11.115], [4.4, 8.625, 6.452], [10.104, 4.418, 7.851], [10.351, 11.052, 4.754], [14.335, 0.895, 2.261], [1.694, 11.713, 6.055], [11.673, 8.79, 0.898], [1.387, 13.91, 11.197], [6.777, 11.319, 2.391], [7.659, 11.042, 14.364], [5.75, 12.135, 4.927], [11.183, 11.544, 13.632], [6.904, 6.464, 9.345], [9.468, 8.648, 11.964], [3.743, 6.884, 9.278], [3.898, 2.316, 10.413], [11.359, 5.338, 2.581], [3.239, 6.489, 11.992], [0.524, 7.351, 6.806], [8.611, 7.466, 6.326], [8.451, 14.393, 3.092], [7.05, 13.977, 13.371], [9.38, 2.658, 5.169], [8.591, 4.708, 1.319], [0.221, 5.012, 11.128], [7.911, 8.062, 3.727], [9.331, 14.782, 14.912], [3.505, 14.844, 6.892], [14.715, 12.862, 3.059], [13.246, 7.445, 9.253], [2.069, 7.163, 0.716], [12.326, 6.584, 13.752], [0.906, 3.953, 8.626], [14.094, 9.885, 6.401], [8.471, 7.228, 0.239], [9.874, 2.614, 9.925], [5.729, 6.783, 13.115], [11.197, 0.562, 5.777], [14.392, 14.8, 7.726], [12.429, 12.448, 5.91], [5.35, 10.531, 12.781], [1.215, 3.337, 2.309], [13.289, 13.352, 10.492], [13.273, 9.975, 10.423], [0.004, 4.411, 0.076], [1.152, 0.209, 0.128], [0.527, 1.617, 5.978], [4.602, 4.805, 1.073], [13.16, 1.24, 11.244], [13.919, 11.887, 14.03], [2.282, 10.781, 11.34], [12.551, 4.07, 10.925], [13.915, 6.656, 3.156], [2.287, 7.985, 4.759], [5.591, 6.594, 3.843], [6.001, 9.082, 9.424], [3.81, 3.018, 14.222], [13.023, 4.09, 7.971], [9.739, 6.939, 9.737], [5.122, 3.586, 6.276], [10.714, 11.225, 1.99]]}}, "structure_relaxed_by_dft": {"cubic_cell_side_angstrom": 15.191, "positions_angstrom": {"As": [[11.694, 1.87, 1.959], [0.303, 5.358, 4.135], [9.242, 1.819, 2.658], [6.945, 4.192, 4.075], [5.931, 2.804, 2.192], [10.932, 13.973, 9.008], [1.43, 1.428, 9.544], [12.169, 8.73, 7.921], [9.508, 6.457, 13.195], [6.257, 2.837, 13.879], [3.611, 10.75, 7.925], [11.208, 14.464, 13.201], [2.092, 9.241, 9.222], [0.512, 1.591, 11.823], [0.127, 10.885, 9.261], [8.034, 14.397, 7.512], [6.347, 12.591, 8.193], [11.98, 1.01, 8.298], [3.493, 10.887, 14.96], [1.29, 12.906, 1.427]], "Ge": [[5.259, 1.193, 5.314], [7.046, 14.57, 5.217], [13.856, 9.931, 0.62], [12.597, 4.654, 0.09], [4.727, 12.437, 1.291], [4.876, 0.416, 8.99]], "Se": [[6.612, 4.564, 12.209], [6.637, 1.239, 12.216], [3.137, 12.837, 3.004], [5.26, 13.564, 10.129], [11.571, 2.523, 14.816], [7.098, 1.164, 8.495], [4.224, 1.344, 3.167]], "Te": [[14.61, 10.214, 3.127], [13.706, 3.633, 5.123], [11.945, 14.497, 1.478], [11.777, 7.421, 5.679], [5.58, 14.809, 0.499], [3.022, 14.36, 13.553], [8.071, 10.974, 9.356], [4.106, 9.005, 1.523], [0.43, 8.65, 14.341], [9.552, 14.651, 11.149], [4.588, 8.769, 6.437], [10.136, 4.644, 7.815], [10.149, 11.301, 4.738], [14.995, 1.234, 3.07], [1.758, 11.853, 6.525], [11.398, 8.982, 0.684], [0.996, 14.102, 11.646], [6.781, 11.322, 2.394], [7.563, 11.083, 14.51], [5.914, 12.202, 4.989], [11.778, 11.904, 12.852], [7.112, 6.573, 9.25], [9.44, 8.804, 12.064], [3.542, 6.609, 9.348], [3.762, 2.198, 10.502], [11.355, 5.387, 2.312], [3.041, 6.54, 11.998], [0.744, 7.663, 6.554], [9.063, 7.818, 6.31], [8.991, 14.468, 3.394], [6.934, 13.837, 13.449], [9.57, 2.72, 5.107], [8.665, 4.56, 1.123], [0.014, 4.764, 11.769], [8.403, 8.024, 3.628], [9.47, 14.407, 15.158], [3.451, 0.0, 6.791], [14.705, 13.009, 3.347], [13.639, 7.147, 9.443], [2.104, 7.142, 0.692], [12.124, 6.702, 13.673], [0.885, 3.79, 8.38], [14.331, 10.106, 6.869], [8.124, 7.109, 0.141], [9.873, 2.647, 9.715], [5.637, 6.745, 13.158], [11.398, 0.593, 5.676], [14.233, 14.652, 7.714], [12.244, 12.528, 6.02], [5.271, 10.251, 13.098], [1.187, 3.505, 2.267], [13.285, 13.233, 9.968], [13.788, 9.477, 10.939], [0.058, 4.268, 14.778], [1.427, 0.162, 0.472], [0.744, 2.069, 5.886], [4.526, 4.753, 1.094], [13.153, 1.245, 11.256], [14.166, 12.049, 14.228], [2.369, 10.041, 11.626], [12.512, 3.967, 11.075], [13.924, 6.88, 2.773], [2.487, 8.628, 4.614], [6.032, 6.666, 3.786], [6.011, 9.086, 9.701], [3.578, 3.112, 14.265], [13.156, 4.209, 8.011], [9.853, 7.056, 9.805], [5.34, 3.685, 6.081], [10.575, 11.336, 1.967]]}}, "run_times": ["melt and quench on a learned NEP in LAMMPS, and an anneal on PET-MAD-S 1.6, 6 runs (97 to 103 atoms): 969 to 1,977 s each on 4 vCPUs (AMD EPYC).", "r²SCAN+rVV10 relaxation in VASP, 6 runs (97 to 103 atoms): 747 to 3,334 s each on 16 vCPUs (AMD EPYC).", "r²SCAN response to a field in VASP, 3 runs (97 to 103 atoms): 3,437 to 6,489 s each on 16 vCPUs (AMD EPYC, Intel Xeon).", "r²SCAN+rVV10 elastic constants in VASP, 6 runs (97 to 103 atoms): 1,403 to 2,009 s each on 16 vCPUs (AMD EPYC, Intel Xeon).", "HSE06 levels in VASP, 4 runs (97 to 103 atoms): 189 to 329 s each on 16 vCPUs (AMD EPYC, Intel Xeon).", "r²SCAN optical spectrum in VASP, 4 runs (97 to 103 atoms): 540 to 1,028 s each on 16 vCPUs (AMD EPYC, Intel Xeon).", "r²SCAN+rVV10 force constants in VASP (103 atoms): 908 s on 16 vCPUs (AMD EPYC).", "r²SCAN response to a field in VASP, with no result: 145 s on 16 vCPUs (AMD EPYC)."]}